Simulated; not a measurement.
{"formula": "BaC2", "space_group": "I4/mmm", "property": "relaxed structure and ground state", "method": {"name": "revPBE", "program": "dft", "in_general": "The crystal is relaxed with density functional theory in a plane-wave PAW code, using revPBE, a GGA functional, with spin. DFT starts from a learned potential's guess (PET-MAD or PET-OMat) where that lies near the starting structure, and from the starting structure too where the guess goes far. A few collinear magnetic orders are tried wherever a moment survives, and the relaxation keeps the starting symmetry unless such an order lowers it. All this is at 0 K, for perfectly ordered crystals, without zero-point energy, spin–orbit coupling, a Hubbard U or long-range dispersion forces."}, "structure": {"cell": {"a": 4.449, "c": 7.283}, "sites": [["Ba", "2a", 0, 0, 0], ["C", "4e", 0, 0, 0.413]], "relaxed_in": "revPBE", "starting_structure": "a calculated one from the Materials Project", "before_relaxation": {"space_group": "I4/mmm", "cell": {"a": 4.407, "c": 7.269}, "sites": [["Ba", "2a", 0, 0, 0], ["C", "4e", 0, 0, 0.413]]}}, "values": {"volume_Å3_per_atom": 24.03, "density_g_per_cm3": 3.72, "formation_energy_eV_per_atom": 0.039, "band_gap_eV": 1.81, "least_direct_gap_eV": 2.47, "magnetic_order": "none"}, "notes_on_the_results": {"notes": ["Relaxed BaC₂: space group I4/mmm, 3 atoms in the primitive cell, 24.03 Å³ per atom, 3.72 g/cm³", "Neighbours: Ba has 10 C (2 at 3.01 and 8 at 3.21 Å). C has 1 C at 1.27 Å and 5 Ba (1 at 3.01 and 4 at 3.21 Å).", "Formation energy: 0.039 eV per atom, from bcc Ba (space group Im-3m) and graphite (space group P6_3/mmc).", "Magnetism: no moments survive from a start with parallel spins.", "Band gap (revPBE): 1.81 eV, indirect, from a point near k = (0.35, 0, 0.57) to the zone-boundary point k = (0.5, 0.5, 0). The least direct gap is 2.47 eV, at a point near k = (0.5, 0.5, 0.09). Here k is in the reciprocal axes of the conventional cell."]}, "run_times": {"this_calculation": ["revPBE single point, 2 runs (3 atoms): 6 s (600 k-points) and 7 s (128 k-points, spin-polarised) on 4 vCPUs (Intel Xeon).", "revPBE relaxation (3 atoms, 128 k-points, 6 steps): 5 s on 4 vCPUs (Intel Xeon).", "revPBE single point with band energies, 3 runs (3 atoms, 5×5×5 k-mesh): from 4 s (bands at 29 k-points) to 5 s (bands at 17 k-points) on 4 vCPUs (Intel Xeon), summing to 14 s.", "Together these used 2.1 vCPU-minutes."]}}